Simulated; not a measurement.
{"formula": "MgCd2ZnTe4", "space_group": "I-4", "property": "band gap under pressure", "method": {"name": "r²SCAN+rVV10, from cells of slightly less and more volume with the shape and atoms relaxed, at 0 K", "program": "dft", "known_error": "In our tests of r²SCAN on nine mostly stiff crystals without moments, the gap's dE/d ln V was on average 1.0 eV from the measured one and its dE/dP 7 meV per GPa, though a soft crystal's error per GPa can be many times that."}, "notes": ["The slopes leave out spin–orbit coupling, which can change them.", "The remaining notes are on the crystal's structure and ground state.", "The gap in r²SCAN+rVV10 is typically 20 to 30% too narrow, by our tests.", "With spin–orbit coupling a gap in r²SCAN+rVV10 is usually too narrow, so it needn't be nearer the real one than the gap without."], "values": {"gap_slope_with_pressure_meV_per_GPa": 88.7, "gap_slope_with_log_volume_eV": -3.87, "least_direct_gap_slope_with_log_volume_eV": -3.87, "hydrostatic_bulk_modulus_GPa": 43.7}, "structure": {"cell": {"a": 6.389, "c": 12.758}, "sites": [["Mg", "2a", 0, 0, 0], ["Cd", "2b", 0, 0, 0.5], ["Cd", "2c", 0, 0.5, 0.25], ["Zn", "2d", 0, 0.5, 0.75], ["Te", "8g", 0.2346, 0.2595, 0.871]], "relaxed_in": "r²SCAN+rVV10", "starting_structure": "a calculated one from the Open Quantum Materials Database"}, "ground_state": {"method": "r²SCAN+rVV10", "program": "dft", "energy_above_hull_meV_per_atom": 8, "band_gap_eV": 1.75, "band_gap_with_spin_orbit_eV": 1.49, "magnetic_order": "none"}, "notes_on_the_results": {"notes": ["With 2% less and more volume (steps of 0.02 in ln V), and the shape and atoms relaxed, the pressure changes by +0.91 and −0.84 GPa, which is a bulk modulus of 43.7 GPa. Each 1% of volume changes a by 0.34% and c by 0.32%.", "The r²SCAN+rVV10 gap changes by +78 meV when squeezed and by −77 meV when stretched, so dE/d ln V is −3.87 eV and dE/dP is 88.7 meV per GPa.", "The gap stays direct, so the least direct gap has nearly the same slope."]}, "run_times": {"this_property": ["r²SCAN+rVV10 relaxation in a fixed cell, 5 runs (8 atoms, 128 k-points): from 18 s (1 step) to 41 s (3 steps) on 16 vCPUs, summing to 2.4 min.", "r²SCAN+rVV10 single point with band energies, 3 runs (8 atoms, bands at 37 k-points): from 24 s to 32 s (both of those: 32 k-points) on 4 vCPUs (AMD EPYC), summing to 81 s.", "Together these used 44 vCPU-minutes."]}}